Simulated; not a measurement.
{"formula": "Cs2MgPu2S6", "space_group": "C2/m", "property": "relaxed structure and formation energy", "method": {"name": "r²SCAN+rVV10", "program": "dft", "known_error": "On compounds of Pa to Cm in our tests, with or without rVV10, it missed over 50 measured formation enthalpies by 0.07 to 0.08 eV per atom and 147 volumes by 2.2% on average."}, "notes": ["A learned potential took the relaxation's first steps, and DFT finished it. No distortion of lower symmetry was looked for, except any that an order of spins or orbitals brings, so the crystal may be unstable against one.", "The values with spin–orbit coupling rest on a further run, with no atom moved and the spins started along c. All the others leave it out. With Pa to Cm we haven't tested the coupling's effect on the formation energy against measurement, and it can differ much between functionals and between programs.", "The hull is built from a list of measured and predicted phases of these elements, in the same method. Most of those were relaxed by a learned potential and then loosely by DFT, which in a few left the potential's cell as it was.", "In our tests the cohesive energies of Th to Cm missed by up to 1 eV per atom.", "The density takes Pu's mass number as 244.", "A label such as S1 counts that element's sites, in the structure's order.", "Our list of phases has no other structure of this formula, so none was compared.", "A partly filled 5f shell has several states in r²SCAN, and a calculation can end in one that is up to 0.1 eV per atom above the lowest, with another gap and another ranking of the magnetic orders.", "The moments on plutonium are the spins alone, without the orbital moment, which opposes the spin and is usually as large or larger. The real moments on plutonium, and their order, may be quite different, or they may vanish. With five 5f electrons plutonium's real moment is about 1 μB at most, and with six it is zero, so a larger spin here doesn't mean a larger real moment.", "Plutonium has no stable isotope, so this crystal is radioactive.", "With spin–orbit coupling a gap in r²SCAN+rVV10 is usually too narrow, so it needn't be nearer the real one than the gap without.", "r²SCAN+rVV10 can choose the wrong magnetic order, or give one to a crystal that really has none."], "caution": "Some of these results are doubtful; see the notes after them.", "values": {"formation_energy_eV_per_atom": -1.721, "energy_above_hull_meV_per_atom": 30, "cohesive_energy_eV_per_atom": 4.38, "band_gap_eV": 0.62, "gap_is_direct": true, "least_direct_gap_eV": 0.62, "density_g_per_cm3": 4.89, "volume_Å3_per_atom": 29.95, "magnetic_order": "ferromagnetic", "kind_of_order_is_decided_in_this_method": false, "net_moment_μB_per_formula_unit": 8.0, "formation_energy_with_spin_orbit_eV_per_atom": -1.739, "band_gap_with_spin_orbit_eV": 0.48, "dimensions_of_bonding": 3, "is_polar": false, "nearest_neighbours_Å": {"Mg–S": 2.66, "Pu–S": 2.69, "Cs–S": 3.47}, "neighbours": {"Cs": "6 S (2 at 3.47, 2 at 3.48 and 2 at 3.51 Å)", "Mg": "6 S (2 at 2.66 and 4 at 2.68 Å) [MgS₆ octahedron, angles 85 to 95°]", "Pu": "6 S (4 at 2.69 and 2 at 2.70 Å) [PuS₆ octahedron, angles 84 to 96°]", "S1": "1 Mg at 2.66 Å, 2 Pu at 2.70 Å and 2 Cs at 3.48 Å", "S2": "1 Mg at 2.68 Å, 2 Pu at 2.69 Å and 2 Cs at 3.47 and 3.51 Å"}, "shortest_distances_of_other_pairs_Å": {"Cs–Cs": 3.89, "Pu–Pu": 3.9, "Mg–Pu": 3.91}, "lowest_mixture_of_other_formulas": [{"formula": "CsPuS2", "space_group": "R-3m", "share_of_atoms": 0.519, "formation_energy_eV_per_atom": -1.953, "structure_is_by_analogy": true}, {"formula": "CsPu2S6", "space_group": "Immm", "share_of_atoms": 0.234, "formation_energy_eV_per_atom": -1.545, "structure_is_by_analogy": true}, {"formula": "MgS", "space_group": "Fm-3m", "share_of_atoms": 0.182, "formation_energy_eV_per_atom": -1.699, "structure_is_from": "the Materials Project"}, {"formula": "Cs2S3", "space_group": "Cmc2_1", "share_of_atoms": 0.065, "formation_energy_eV_per_atom": -1.021, "structure_is_from": "the Materials Project"}], "energy_above_that_mixture_meV_per_atom": 30}, "structure": {"cell": {"a": 6.911, "b": 11.717, "c": 8.417, "beta": 104.81}, "sites": [["Cs", "4g", 0, 0.1661, 0], ["Mg", "2c", 0, 0, 0.5], ["Pu", "4h", 0, 0.3336, 0.5], ["S", "4i", 0.2706, 0, 0.3244], ["S", "8j", 0.2241, 0.1665, 0.6749]], "relaxed_in": "r²SCAN+rVV10", "before_relaxation": {"source": "a calculated one from the Alexandria database", "space_group": "C2/m", "cell": {"a": 6.871, "b": 11.92, "c": 8.493, "beta": 105.12}, "sites": [["Cs", "4g", 0, 0.1642, 0], ["Mg", "2c", 0, 0, 0.5], ["Pu", "4h", 0, 0.3338, 0.5], ["S", "4i", 0.2767, 0, 0.329], ["S", "8j", 0.223, 0.1682, 0.6724]]}}, "notes_on_the_results": {"notes": ["Through its 6 S, Mg shares edges with 6 Pu. Through its 6 S, Pu shares edges with 3 Mg and 3 Pu. That count leaves out Cs.", "The formation energy is relative to bcc Cs, hcp Mg, distorted δ-Pu (not its usual form, antiferromagnetic in r²SCAN+rVV10, unlike the real metal) and orthorhombic S₈.", "The magnetic order is undecided, since the lowest states are too close to rank with confidence.", "The band gap is direct, at Γ. Both edges of the gap belong to the majority spin. The conduction bands are as low at the zone-boundary point k = (0, 0, 0.5), to within 0.01 eV. r²SCAN puts the filled 5f levels of plutonium too high and the empty ones too low, so the real gap may be much wider than r²SCAN's. Here k is in the reciprocal axes of the conventional cell.", "Spin–orbit coupling changes the gap by at most a third, and on average narrows the direct gaps by under a third of the least one, so the bands are taken not to be inverted by it."]}, "run_times": {"relaxation_and_ground_state": ["The learned potential PET-OMat, first guess at the structure, which DFT may not use (11 atoms): 11 s on 4 vCPUs (Intel Xeon).", "r²SCAN+rVV10 single point, 7 runs (11 atoms, spin-polarised): from 68 s (42 k-points, light settings) to 3.0 min (30 k-points) on 4 vCPUs (Intel Xeon), summing to 13 min.", "r²SCAN+rVV10 single point, 17 runs (spin-polarised): from 38 s (11 atoms, 60 k-points, light settings) to 15 min (22 atoms, 72 k-points) on 16 vCPUs (Intel Xeon), summing to 40 min.", "r²SCAN+rVV10 relaxation (11 atoms, 75 k-points, spin-polarised, 6 steps): 2.9 min on 16 vCPUs (Intel Xeon).", "r²SCAN+rVV10 relaxation (22 atoms, 36 k-points, spin-polarised, 6 steps): 13 min on 32 vCPUs (Intel Xeon).", "r²SCAN+rVV10 relaxation, with its SCF unconverged (22 atoms, 36 k-points, spin-polarised): 6.0 min on 16 vCPUs (Intel Xeon).", "r²SCAN+rVV10 single point with band energies, 3 runs (11 atoms, spin-polarised): from 58 s (45 k-points, bands at 18 k-points) to 3.1 min (144 k-points, bands at 137 k-points) on 16 vCPUs (Intel Xeon), summing to 5.2 min.", "r²SCAN+rVV10+SOC single point with band energies, 2 runs (11 atoms, 45 k-points): 5.8 min (bands at 18 k-points) and 6.7 min (with a search for the band edges over many further k-points) on 16 vCPUs (Intel Xeon).", "Together these used 25 vCPU-hours."]}}